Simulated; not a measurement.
{"formula": "Cs2PtI2Br4", "space_group": "I4/mmm", "property": "effective masses", "method": {"name": "r²SCAN+rVV10 without spin–orbit coupling or phonons, as the bare bands' conductivity masses, averaged over each edge's carriers at 300 K", "program": "The DFT code and BoltzTraP2 26.3.1", "known_error": "In our tests against HSE06 with spin–orbit coupling, r²SCAN's mean masses were 8% off for the electrons of 12 semiconductors and 13% off for the holes of nine, which were mostly too light."}, "notes": ["A carrier's mass is the harmonic mean over directions.", "The distance to the next band is the least at one k-point, among the states within 0.1 eV of the edge.", "Spin–orbit coupling on its heavy atoms can change the masses markedly.", "Spin–orbit coupling splits a degenerate valence top, and can make the holes' density-of-states mass lighter.", "Coordinates of k are in the reciprocal axes of the conventional cell.", "The remaining notes are on the crystal's structure and ground state.", "With spin–orbit coupling a gap in r²SCAN+rVV10 is usually too narrow, so it needn't be nearer the real one than the gap without."], "caution": "The crystal's structure or ground state is in some doubt; see the notes after the results.", "structure": {"cell": {"a": 7.903, "c": 10.229}, "sites": [["Cs", "4d", 0, 0.5, 0.25], ["Pt", "2a", 0, 0, 0], ["I", "4e", 0, 0, 0.2627], ["Br", "8h", 0.2231, 0.2231, 0]], "relaxed_in": "r²SCAN+rVV10", "starting_structure": "a calculated one from the Alexandria database"}, "values": {"electron_mass_mₑ": 0.43, "electron_masses_by_direction_mₑ": {"in the ab plane": 0.62, "along c": 0.27}, "electron_density_of_states_mass_mₑ": 0.48, "effective_density_of_conduction_states_at_300_K_per_cm3": 8.2e+18, "conduction_bottom_at": "zone-boundary point k = (0, 0, 1)", "distance_to_the_next_conduction_band_eV": 0.9, "hole_mass_mₑ": 1.2, "hole_masses_by_direction_mₑ": {"in the ab plane": 1.5, "along c": 0.78}, "hole_density_of_states_mass_mₑ": 3.4, "effective_density_of_valence_states_at_300_K_per_cm3": 1.5e+20, "valence_top_at": "Γ", "distance_to_the_next_valence_band_eV": 0.0}, "ground_state": {"method": "r²SCAN+rVV10", "program": "dft", "energy_above_hull_meV_per_atom": 5, "magnetic_order": "none"}, "notes_on_the_results": {"notes": ["Two bands meet at the valence top, to within 5 meV.", "The remaining notes are on the crystal's structure and ground state.", "In our tests on compounds of Rh, Ir, Pd, Pt or Au with oxygen or a halogen, so narrow a gap in r²SCAN+rVV10 was typically 45 to 65% narrower than HSE06's, which may itself be too wide."]}, "run_times": {"this_property": ["r²SCAN+rVV10 single point with band energies (9 atoms, 75 k-points, bands at 27 k-points): 14 s on 4 vCPUs (Intel Xeon).", "r²SCAN+rVV10 single point with band energies, 5 runs (9 atoms, 75 k-points): from 6 s (bands at 107 k-points) to 34 s (bands at 158 k-points) on 16 vCPUs (AMD EPYC), summing to 78 s.", "BoltzTraP2, band interpolation and Boltzmann transport (9 atoms, 6 bands, 503 irreducible k-points): 11 s on 4 vCPUs (AMD EPYC).", "Together these used 22 vCPU-minutes."]}}